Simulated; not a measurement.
{"about": "The threshold displacement energy is the least kinetic energy that one atom of a crystal has to be given for a defect to be left behind. It decides which ions and electrons damage the crystal in plasma etching, ion implantation and electron microscopy, and it depends strongly on the direction of the kick.", "case": "B, bonded to 4 N, in BN (zinc blende structure), kicked in one direction (about 3° off [1 1 0], 38° from pointing at a bonded neighbour)", "series": ["Displacing B, bonded to 4 N, in BN (zinc blende structure), as the kick's direction (indexed in cubic axes) changes", "Displacing an atom A, bonded to 4 X, in crystals AX of the zinc blende structure, with the kick's direction fixed (about 3° off [1 1 0], 38° from pointing at a bonded neighbour), as the crystal changes"], "method": "Born–Oppenheimer molecular dynamics in r²SCAN, in VASP (plane waves to 400 eV, the PAW files B_GW, N_GW_new, the Γ point alone, no spin, and Gaussian smearing of 0.1 eV), in a cell of 184 atoms at the lattice constants of r²SCAN. One atom of the relaxed crystal is given the kick, and our own velocity Verlet integrator moves the atoms on VASP's forces. Friction on the half of the atoms that lie farthest from the kick stands in for the rest of the crystal. A trajectory ends once every atom is back on a site of its own element, though not necessarily its first one, or once the damage has stopped changing. What is left is then relaxed, and counts as damage if an atom is still out of place and the cell lies over 0.5 eV above the perfect one. The kick is raised in strides of 20%, or more while no atom gets far, and the first stride that leaves damage is halved. Where an atom first went over 1.8 bonds and came back, at under two thirds of the threshold, the kicks 9.5% on either side are tried too. In this direction the damage was watched three times as long as in others, since that of one kick had healed, or seemed to change, after the usual time.", "limits": "The nuclei are classical and start at rest, with no thermal or zero-point motion, which would blur the threshold. The electrons stay in their lowest state without spin, so excited states and doping play no part. The cell as a whole is neutral, though a vacancy and an interstitial in it can take opposite charges. Damage counts as lasting if it's still there at the end, however small the barrier to its healing, so much of it may not survive at room temperature. A stronger kick doesn't always leave more damage, and a narrow window of damage can be missed between the kicks that were tried, or below them.", "tests_of_the_method": "The cell's size, the friction and the rules for ending a trajectory were tested without DFT, on 180 thresholds in eight classical models of Si, diamond, SiC, GaN, CdTe, quartz and MgO, against longer runs in cells of about 4,000 atoms with no friction, and with the damage relaxed in both. Of the thresholds for any damage, 60% were the same and 86% within 20%, but 8% differed by over a factor of 1.5, and those for a vacancy and an interstitial did about as well. In the same models a search in steps of 9.5% found a lower window of damage in a tenth of the cases, a median 30% lower. The PAW files' errors at short range are from two free atoms' energy in r²SCAN, in VASP at 400 eV, less that with all electrons, in PySCF. Of 24 relaxed vacancy–interstitial pairs that were drawn at random (in Al2O3, AlN, GaAs, Ge, MgO, Si3N4, SiC, SiGe, SiO2), and run for 0.5 ps at about 250 K, 24 lasted. ", "lab_check": "In tetrahedral semiconductors this method passed its check against measurements. It sets r²SCAN's least threshold for a vacancy and an interstitial, over 10 to 16 directions, against one study's least threshold for each atom, as measured by irradiation with electrons: Si in Si, 10.4 against 12.9 eV (−19%, Loferski and Rappaport, Phys. Rev. 111, 432 (1958)); Ge in Ge, 9.52 against 14.5 eV (−34%, Loferski and Rappaport, Phys. Rev. 111, 432 (1958)); C in diamond, 31.1 against 35 eV (−11%, Phys. Rev. B 14, 3690 (1976)); C in SiC (3C), 18 against 21 eV (−14%, Limoge, C. R. Physique 9, 370 (2008)); As in GaAs, 10.4 against 10 eV (+4%, Barry et al., IEEE Trans. Nucl. Sci. 37, 1726 (1990)); P in InP, 10.4 against 8 eV (+30%, Massarani and Bourgoin, Phys. Rev. B 34, 2470 (1986)); Ga in GaN, 23.7 against 19 eV (+25%, IEEE Trans. Nucl. Sci. (2002)). The median error is 19%, against a pass mark of 25%. Of the 13 pairs whose measured values differ by a factor of 1.5 or more, 11 are in the right order, against a mark of 80%, and the error in their log ratios is 32% of those ratios' size, against a mark of 50%. Our rule for an empty site was changed after InP's first results had been seen. That is 7 of the 14 atoms that were planned, and the rest were left out for their cost and their little use in chips. Indium in InP wasn't among them, as its two measurements disagree (3 to 4 eV, and 6.7), but our 10.4 eV is at least 55% over both, and with 6.7 the pairs' order would just miss its mark. Our damage may be among any element and has to last only a picosecond or less, whereas a measurement is put down to one element, and sees only defects that last far longer.", "crystal_in_r²SCAN": {"name": "BN (zinc blende structure)", "axes_in_which_directions_are_indexed_Å": {"a": [3.609, 0.0, 0.0], "b": [0.0, 3.609, 0.0], "c": [0.0, 0.0, 3.609]}, "volume_per_atom_Å³": 5.88, "masses_Da": {"B": 10.81, "N": 14.01}, "shortest_distance_between_the_supercell's_images_Å": 11.1, "the_struck_atom's_bonds_Å": {"N": [1.56, 1.56, 1.56, 1.56]}, "the_struck_atom's_Bader_charge": 2.19, "mean_Bader_charges": {"B": 2.19, "N": -2.19}}, "direction": {"name": "about 3° off [1 1 0], 38° from pointing at a bonded neighbour", "unit_vector": [0.698, 0.714, -0.051], "atoms_near_its_line": [{"element": "N", "ahead_Å": 1.23, "aside_Å": 0.97}, {"element": "B", "ahead_Å": 2.55, "aside_Å": 0.13}, {"element": "N", "ahead_Å": 2.58, "aside_Å": 1.51}, {"element": "N", "ahead_Å": 2.61, "aside_Å": 1.47}, {"element": "N", "ahead_Å": 3.78, "aside_Å": 1.1}]}, "threshold_displacement_energy_in_r²SCAN": {"for_any_lasting_damage": {"eV": 84.8, "between_eV": [81.0, 88.7]}, "for_a_vacancy_and_an_interstitial": {"eV": 84.8, "between_eV": [81.0, 88.7]}, "about": "Each is the middle of the two kicks that it lies between. The second needs an empty site: one that is left over when as many sites as possible are each given an atom of their own, within 0.8 of their shortest bond, or 0.65 for an atom of another element that has a nearer site. The second is usually sought up to three times the first, or 153 eV. The first also counts switched bonds and swapped atoms, if they cost over 0.5 eV. Either counts damage among any of the crystal's elements, and not only the struck one."}, "kicks_tried_in_r²SCAN": [{"kick_eV": 11.9, "outcome": "no damage: the crystal healed", "farthest_move_of_the_struck_atom_Å": 1.16, "most_kinetic_energy_of_another_atom_eV": 1.6, "fs": 49, "steps": 36, "drift_in_energy_as_percent_of_the_kick": -0.1}, {"kick_eV": 14.3, "outcome": "no damage: the crystal healed", "farthest_move_of_the_struck_atom_Å": 1.34, "most_kinetic_energy_of_another_atom_eV": 1.8, "fs": 51, "steps": 40, "drift_in_energy_as_percent_of_the_kick": 0.0}, {"kick_eV": 17.2, "outcome": "no damage: the crystal healed", "farthest_move_of_the_struck_atom_Å": 1.55, "most_kinetic_energy_of_another_atom_eV": 1.8, "fs": 55, "steps": 45, "drift_in_energy_as_percent_of_the_kick": 0.0}, {"kick_eV": 20.6, "outcome": "no damage: the crystal healed", "farthest_move_of_the_struck_atom_Å": 1.83, "most_kinetic_energy_of_another_atom_eV": 3.6, "fs": 73, "steps": 59, "drift_in_energy_as_percent_of_the_kick": -0.1}, {"kick_eV": 24.8, "outcome": "no damage: the crystal healed", "farthest_move_of_the_struck_atom_Å": 2.37, "most_kinetic_energy_of_another_atom_eV": 2.6, "fs": 104, "steps": 76, "drift_in_energy_as_percent_of_the_kick": -0.1}, {"kick_eV": 27.1, "outcome": "no damage: the crystal healed", "farthest_move_of_the_struck_atom_Å": 3.21, "most_kinetic_energy_of_another_atom_eV": 3.0, "fs": 243, "steps": 126, "drift_in_energy_as_percent_of_the_kick": -0.9}, {"kick_eV": 29.7, "outcome": "no damage: the crystal healed", "farthest_move_of_the_struck_atom_Å": 3.16, "most_kinetic_energy_of_another_atom_eV": 3.6, "fs": 196, "steps": 111, "drift_in_energy_as_percent_of_the_kick": -0.8}, {"kick_eV": 32.6, "outcome": "no damage: the crystal healed", "farthest_move_of_the_struck_atom_Å": 3.36, "most_kinetic_energy_of_another_atom_eV": 4.5, "fs": 268, "steps": 138, "drift_in_energy_as_percent_of_the_kick": -1.0}, {"kick_eV": 35.7, "outcome": "no damage: the crystal healed", "farthest_move_of_the_struck_atom_Å": 3.44, "most_kinetic_energy_of_another_atom_eV": 5.6, "fs": 130, "steps": 90, "drift_in_energy_as_percent_of_the_kick": -0.5}, {"kick_eV": 42.8, "outcome": "no damage: the crystal healed", "farthest_move_of_the_struck_atom_Å": 3.57, "most_kinetic_energy_of_another_atom_eV": 8.3, "fs": 112, "steps": 94, "drift_in_energy_as_percent_of_the_kick": -0.3}, {"kick_eV": 51.4, "outcome": "no damage: the crystal healed", "farthest_move_of_the_struck_atom_Å": 3.65, "most_kinetic_energy_of_another_atom_eV": 12.2, "fs": 133, "steps": 105, "drift_in_energy_as_percent_of_the_kick": -0.4}, {"kick_eV": 61.6, "outcome": "no damage: the crystal healed", "farthest_move_of_the_struck_atom_Å": 3.77, "most_kinetic_energy_of_another_atom_eV": 17.1, "fs": 155, "steps": 126, "drift_in_energy_as_percent_of_the_kick": -0.4}, {"kick_eV": 74.0, "outcome": "no damage: the crystal healed", "farthest_move_of_the_struck_atom_Å": 3.8, "most_kinetic_energy_of_another_atom_eV": 23.6, "fs": 139, "steps": 127, "drift_in_energy_as_percent_of_the_kick": -0.2}, {"kick_eV": 81.0, "outcome": "no damage: the crystal healed", "farthest_move_of_the_struck_atom_Å": 3.78, "most_kinetic_energy_of_another_atom_eV": 27.0, "fs": 137, "steps": 131, "drift_in_energy_as_percent_of_the_kick": -0.4}, {"kick_eV": 88.7, "outcome": "damage (empty sites: 1 N; atoms between sites or sharing one: 2 N)", "farthest_move_of_the_struck_atom_Å": 3.79, "most_kinetic_energy_of_another_atom_eV": 31.6, "stored_energy_eV": 14.63, "fs": 526, "steps": 273, "drift_in_energy_as_percent_of_the_kick": -0.8}], "course_of_the_weakest_damaging_kick_in_r²SCAN": {"kick_eV": 88.7, "columns": ["fs", "the struck atom's distance from its site, Å", "its kinetic energy, eV", "the cell's potential energy, eV"], "rows": [[1.98, 0.77, 78.84, 9.69], [3.16, 1.2, 70.72, 16.34], [4.72, 1.72, 52.72, 30.13], [6.91, 2.22, 27.26, 27.47], [10.29, 2.76, 23.3, 31.27], [15.3, 3.59, 13.95, 47.93], [23.02, 3.69, 1.48, 59.68], [34.86, 3.65, 0.52, 66.01], [51.79, 3.07, 1.84, 53.77], [76.52, 2.32, 1.65, 50.96], [114.34, 0.37, 1.82, 43.91], [172.22, 0.13, 1.37, 34.89], [256.3, 0.15, 0.26, 30.45], [384.29, 0.09, 0.04, 22.38]], "highest_potential_energy": {"eV": 68.82, "as_percent_of_the_kick": 78, "fs": 40.8, "the_struck_atom's_distance_from_its_site_Å": 3.69}, "most_kinetic_energy_of_another_atom": {"element": "B", "eV": 31.56, "fs": 7.4}, "closest_approaches_Å": {"B–B": 0.87, "B–N": 0.86, "N–N": 1.19}, "error_of_the_PAW_files_for_two_free_atoms_that_close_as_percent_of_the_kick": {"B–B": 0.7, "B–N": 0.3, "N–N": 0.1}}, "what_it_leaves_in_r²SCAN": {"kick_eV": 88.7, "the_struck_atom_ends": "on its own site, 0.0 Å from its start", "empty_sites": [{"element": "N", "from_the_struck_atom's_site_Å": 3.93}], "atoms_out_of_place": 2, "those_atoms": [{"atom": "another N (number 45)", "moved_Å": 2.2, "nearest_site": "N", "from_that_site_Å": 0.58, "from_the_nearest_empty_site_or_its_periodic_image_Å": 2.2, "shares_that_site_with_number": 81, "neighbours_Å": [["N", 1.31], ["B", 1.46], ["B", 1.48], ["B", 1.68]]}, {"atom": "another N (number 81)", "moved_Å": 0.76, "nearest_site": "N", "from_that_site_Å": 0.76, "from_the_nearest_empty_site_or_its_periodic_image_Å": 2.92, "shares_that_site_with_number": 45, "neighbours_Å": [["N", 1.31], ["B", 1.33], ["B", 1.35]]}], "atoms_that_took_a_like_atom's_site": 0, "stored_energy_eV": 14.63, "stored_as_percent_of_the_kick": 16}, "energies_by_method": {"about": "Single points in VASP, without spin, on the r²SCAN structures from the kick of 88.7 eV, each less the perfect cell's energy in the same method. They show how far the methods agree on the energies behind the threshold, and aren't thresholds themselves.", "potential_energy_of_its_highest_frame": {"r²SCAN": {"eV": 68.83}, "PBEsol": {"eV": 66.7, "percent_over_r²SCAN": -3.1}, "RPBE": {"eV": 67.6, "percent_over_r²SCAN": -1.8}, "HSE06": {"eV": 69.35, "percent_over_r²SCAN": 0.8}, "with_other_settings": {"r²SCAN on four k-points": {"eV": 68.88, "percent_over_r²SCAN": 0.1}}, "the_methods_agree_on_its_sign": true}, "energy_stored_in_the_relaxed_damage": {"r²SCAN": {"eV": 14.63}, "PBEsol": {"eV": 13.95, "percent_over_r²SCAN": -4.6}, "RPBE": {"eV": 14.36, "percent_over_r²SCAN": -1.8}, "HSE06": {"eV": 14.51, "percent_over_r²SCAN": -0.8}, "with_other_settings": {"r²SCAN on four k-points": {"eV": 14.66, "percent_over_r²SCAN": 0.2}}, "the_methods_agree_on_its_sign": true}, "spin": "In r²SCAN, a start from parallel moments on the atoms around the damage finds no lower state with spin."}, "projectiles_from_r²SCAN's_threshold_for_any_damage": {"about": "The least energy with which each could hand a free atom of this element 84.8 eV, in one head-on collision. These aren't a real ion's thresholds: it loses energy on its way in and pushes on several atoms at once, but in a compound can hand on more by way of another element's atom.", "ions_eV": {"H": 272.0, "He": 108.0, "B": 84.8, "F": 91.7, "Ar": 126.0, "As": 192.0, "Xe": 302.0}, "electron_keV": 318.0}, "structures": {"about": "Lengths are in Å, positions are Cartesian, and atoms are counted from 0.", "primitive_cell": {"symbols": ["B", "N"], "cell": [[0.0, 1.8044, 1.8044], [1.8044, 0.0, 1.8044], [1.8044, 1.8044, 0.0]], "positions": [[0.0, 0.0, 0.0], [0.9022, 0.9022, 0.9022]]}, "struck_atom_of_the_primitive_cell": 0, "supercell_in_primitive_vectors": [[5, -2, -3], [3, 3, -2], [4, -2, 2]], "struck_atom_of_the_supercell": {"number": 0, "starts_at": [0.0, 0.0, 0.0]}, "supercell_after_the_kick_of_88.7_eV": {"symbols": ["B", "N", "B", "N", "B", "N", "B", "N", "B", "N", "B", "N", "B", "N", "B", "N", "B", "N", "B", "N", "B", "N", "B", "N", "B", "N", "B", "N", "B", "N", "B", "N", "B", "N", "B", "N", "B", "N", "B", "N", "B", "N", "B", "N", "B", "N", "B", "N", "B", "N", "B", "N", "B", "N", "B", "N", "B", "N", "B", "N", "B", "N", "B", "N", "B", "N", "B", "N", "B", "N", "B", "N", "B", "N", "B", "N", "B", "N", "B", "N", "B", "N", "B", "N", "B", "N", "B", "N", "B", "N", "B", "N", "B", "N", "B", "N", "B", "N", "B", "N", "B", "N", "B", "N", "B", "N", "B", "N", "B", "N", "B", "N", "B", "N", "B", "N", "B", "N", "B", "N", "B", "N", "B", "N", "B", "N", "B", "N", "B", "N", "B", "N", "B", "N", "B", "N", "B", "N", "B", "N", "B", "N", "B", "N", "B", "N", "B", "N", "B", "N", "B", "N", "B", "N", "B", "N", "B", "N", "B", "N", "B", "N", "B", "N", "B", "N", "B", "N", "B", "N", "B", "N", "B", "N", "B", "N", "B", "N", "B", "N", "B", "N", "B", "N"], "cell": [[-9.0221, 3.6089, 5.4133], [1.8044, 1.8044, 10.8266], [0.0, 10.8266, 3.6089]], "positions": [[0.01, 0.01, 0.0], [0.93, 0.93, 0.9], [0.0, 1.81, 1.81], [0.86, 2.7, 2.72], [-0.05, 5.47, 1.82], [0.76, 6.46, 2.75], [-1.81, 1.8, 3.61], [-0.92, 2.71, 4.53], [-0.04, 3.63, 3.66], [0.78, 4.55, 4.64], [0.0, 1.81, 5.42], [0.9, 2.71, 6.32], [-3.61, 3.6, 3.6], [-2.71, 4.5, 4.51], [-1.81, 5.43, 3.62], [-0.94, 6.34, 4.53], [-0.08, 7.3, 3.62], [0.88, 8.15, 4.53], [-1.82, 3.6, 5.43], [-0.94, 4.51, 6.36], [-0.07, 5.43, 5.49], [0.88, 6.34, 6.35], [0.0, 3.61, 7.23], [0.91, 4.51, 8.13], [-5.41, 3.59, 5.4], [-4.5, 4.49, 6.3], [-3.59, 5.4, 5.4], [-2.69, 6.3, 6.31], [-1.8, 7.23, 5.41], [-0.9, 8.13, 6.32], [0.0, 9.05, 5.42], [0.91, 9.94, 6.32], [-3.6, 3.58, 7.22], [-2.69, 4.48, 8.13], [-1.81, 5.4, 7.24], [-0.91, 6.32, 8.13], [-0.01, 7.23, 7.23], [0.9, 8.13, 8.13], [-1.79, 3.59, 9.03], [-0.9, 4.51, 9.93], [0.0, 5.42, 9.03], [0.9, 6.32, 9.92], [0.0, 3.61, 10.83], [0.9, 4.51, 11.73], [-7.17, 5.4, 5.39], [-5.89, 7.83, 7.86], [-5.35, 7.19, 5.35], [-4.41, 8.08, 6.22], [-3.56, 9.02, 5.37], [-2.7, 9.92, 6.31], [-1.8, 10.84, 5.41], [-0.9, 11.73, 6.32], [-7.21, 3.62, 7.21], [-6.3, 4.54, 8.09], [-5.34, 5.35, 7.2], [-4.41, 6.22, 8.09], [-3.55, 7.19, 7.19], [-2.7, 8.11, 8.11], [-1.8, 9.03, 7.22], [-0.9, 9.93, 8.12], [0.0, 10.84, 7.22], [0.91, 11.74, 8.12], [-5.41, 3.61, 9.02], [-4.51, 4.5, 9.93], [-3.56, 5.36, 9.02], [-2.7, 6.3, 9.93], [-1.8, 7.22, 9.03], [-0.9, 8.12, 9.92], [0.0, 9.03, 9.03], [0.9, 9.93, 9.92], [-3.61, 3.6, 10.83], [-2.71, 4.51, 11.73], [-1.8, 5.41, 10.83], [-0.9, 6.32, 11.73], [-0.01, 7.22, 10.82], [0.88, 8.14, 11.72], [-1.81, 3.6, 12.63], [-0.9, 4.51, 13.53], [0.0, 5.42, 12.63], [0.89, 6.33, 13.54], [-7.45, 7.43, 7.4], [-7.02, 8.38, 8.26], [-5.28, 8.95, 7.12], [-4.5, 9.9, 8.11], [-3.61, 10.82, 7.22], [-2.71, 11.72, 8.12], [-7.21, 5.44, 9.01], [-6.31, 6.34, 9.89], [-5.28, 7.11, 8.98], [-4.5, 8.11, 9.91], [-3.6, 9.01, 9.02], [-2.71, 9.92, 9.92], [-1.8, 10.82, 9.02], [-0.9, 11.73, 9.92], [-5.42, 5.42, 10.82], [-4.51, 6.32, 11.72], [-3.6, 7.21, 10.83], [-2.7, 8.12, 11.73], [-1.81, 9.03, 10.82], [-0.91, 9.94, 11.72], [0.0, 10.83, 10.83], [0.9, 11.74, 11.73], [-3.61, 5.41, 12.63], [-2.7, 6.31, 13.53], [-1.8, 7.22, 12.63], [-0.9, 8.13, 13.53], [-0.02, 9.05, 12.62], [0.86, 9.98, 13.53], [-7.24, 10.82, 7.25], [-6.32, 11.72, 8.12], [-5.42, 12.62, 7.22], [-4.51, 13.52, 8.11], [-7.44, 9.21, 9.21], [-6.35, 9.97, 9.97], [-5.43, 10.81, 9.01], [-4.52, 11.72, 9.92], [-3.61, 12.62, 9.02], [-2.71, 13.52, 9.93], [-7.24, 7.25, 10.83], [-6.32, 8.13, 11.73], [-5.43, 9.02, 10.82], [-4.52, 9.92, 11.72], [-3.62, 10.82, 10.82], [-2.71, 11.73, 11.73], [-1.8, 12.62, 10.83], [-0.9, 13.52, 11.73], [-7.22, 5.42, 12.63], [-6.31, 6.32, 13.53], [-5.41, 7.22, 12.63], [-4.51, 8.12, 13.53], [-3.61, 9.02, 12.63], [-2.71, 9.92, 13.53], [-1.81, 10.83, 12.63], [-0.91, 11.75, 13.53], [0.0, 12.64, 12.63], [0.91, 13.54, 13.54], [-5.41, 5.41, 14.43], [-4.5, 6.31, 15.33], [-3.6, 7.21, 14.42], [-2.69, 8.1, 15.32], [-1.79, 9.03, 14.42], [-0.88, 9.94, 15.31], [-0.01, 10.86, 14.42], [0.91, 11.75, 15.34], [-7.22, 12.64, 9.03], [-6.31, 13.53, 9.92], [-7.23, 10.86, 10.86], [-6.32, 11.75, 11.75], [-5.42, 12.63, 10.83], [-4.51, 13.53, 11.73], [-7.22, 9.03, 12.64], [-6.31, 9.92, 13.54], [-5.41, 10.83, 12.64], [-4.51, 11.72, 13.54], [-3.61, 12.62, 12.64], [-2.71, 13.53, 13.54], [-7.21, 7.22, 14.44], [-6.29, 8.12, 15.35], [-5.41, 9.01, 14.44], [-4.5, 9.89, 15.36], [-3.6, 10.82, 14.44], [-2.7, 11.72, 15.33], [-1.81, 12.64, 14.44], [-0.9, 13.54, 15.34], [-7.22, 12.65, 12.64], [-6.31, 13.55, 13.53], [-7.22, 10.83, 14.44], [-6.31, 11.73, 15.34], [-5.41, 12.63, 14.44], [-4.51, 13.53, 15.34], [-7.23, 9.02, 16.23], [-6.37, 9.94, 17.1], [-5.41, 10.81, 16.25], [-4.5, 11.69, 17.16], [-3.62, 12.61, 16.25], [-2.71, 13.52, 17.14], [-7.22, 14.45, 14.43], [-6.31, 15.35, 15.33], [-7.22, 12.64, 16.24], [-6.32, 13.54, 17.14], [-5.42, 14.43, 16.24], [-4.51, 15.33, 17.14], [-7.22, 14.45, 18.04], [-6.31, 15.35, 18.95]]}}, "run_times": ["r²SCAN relaxation of the crystal's own cell in VASP (2 atoms): 31 s on 16 vCPUs (AMD EPYC).", "r²SCAN relaxation in VASP (184 atoms): 177 s on 32 vCPUs (Intel Xeon).", "a leg of a r²SCAN trajectory in VASP, 21 runs (184 atoms): 627 to 3,642 s each on 32 vCPUs (AMD EPYC, Intel Xeon).", "r²SCAN relaxation after a trajectory, in VASP (184 atoms): 326 s on 32 vCPUs (AMD EPYC).", "single points in VASP (r²SCAN, PBEsol, RPBE), 3 runs (184 atoms): 93 to 221 s each on 32 vCPUs (AMD EPYC, Intel Xeon).", "single point in VASP (r²SCAN), 4 runs (184 atoms): 129 to 278 s each on 32 vCPUs (AMD EPYC, Intel Xeon).", "single points in VASP (r²SCAN, HSE06), 3 runs (184 atoms): 440 to 666 s each on 32 vCPUs (AMD EPYC, Intel Xeon).", "r²SCAN single point in VASP, with Bader's charges by critic2 (184 atoms): 85 s on 32 vCPUs (AMD EPYC)."]}